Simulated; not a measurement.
{"formula": "CdOsBr6", "space_group": "C2/m", "property": "refractive index and optical absorption", "method": {"name": "r²SCAN+rVV10 by independent particles, moved to HSE06's gap, without excitons, local fields, phonons or spin–orbit coupling", "program": "dft", "known_error": "We have no test on magnets, and in our tests on 54 other crystals with direct gaps over 1.2 eV, it missed the refractive index measured below the gap by 3% on average."}, "notes": ["Spin–orbit coupling, which is left out, may change the gap and this spectrum.", "The onsets share the error of HSE06's gap. In our one test on a magnet of a 4d or 5d metal HSE06's gap was about 2 eV wider than the measured one, and in 44 magnetic insulators of 3d metals it missed by 0.7 eV on average.", "The remaining notes are on the crystal's structure and ground state.", "Without a U, the gap in r²SCAN+rVV10 of a compound with moments on an open d shell can be several times too narrow.", "With spin–orbit coupling a gap in r²SCAN+rVV10 is usually too narrow, so it needn't be nearer the real one than the gap without.", "The magnetic orders were compared without spin–orbit coupling, which is strong on Os, and can change which is lowest.", "r²SCAN+rVV10 can choose the wrong magnetic order, or give one to a crystal that really has none."], "caution": "Some of these results are doubtful; see the notes after them.", "structure": {"cell": {"a": 6.686, "b": 11.091, "c": 6.605, "beta": 109.97}, "sites": [["Cd", "2a", 0, 0, 0], ["Os", "2d", 0, 0.5, 0.5], ["Br", "4i", 0.2722, 0, 0.7202], ["Br", "8j", 0.2291, 0.3409, 0.7379]], "relaxed_in": "r²SCAN+rVV10", "starting_structure": "a calculated one from the Alexandria database"}, "values": {"refractive_index_at_long_wavelengths": 2.34, "electronic_permittivity": 5.49, "refractive_index_at_589_nm": 2.79, "refractive_index_at_589_nm_by_polarisation": {"nearly perpendicular to the ac plane": 2.34, "at 54° from a": 2.66, "at 33° from c": 3.3}, "birefringence_at_long_wavelengths": 0.32, "birefringence_at_589_nm": 0.962, "abbe_number": null, "onset_of_direct_absorption_at_1_per_μm_eV": 1.82, "onset_above_band_gap_eV": 0.08, "onset_of_direct_absorption_at_10_per_μm_eV": 2.27, "direct_absorption_at_589_nm_per_μm": 1.0, "efficiency_of_an_ideal_solar_cell_0.5_μm_thick_by_direct_absorption_percent": 23.9}, "ground_state": {"method": "r²SCAN+rVV10", "program": "dft", "energy_above_hull_meV_per_atom": 47, "magnetic_order": "antiferromagnetic"}, "notes_on_the_results": {"notes": ["Every transition is moved up by 1.01 eV, which makes the least direct gap 1.74 eV, as in HSE06. That is also its band gap.", "The transition across r²SCAN+rVV10's least direct gap is forbidden or nearly so: its Kane energy 2|p|²/m is under 0.01 eV. No transition at that point up to 3.0 eV higher has a mean Kane energy of 1 eV.", "Some polarisation reaches 1 per μm at 1.78 eV, and at 2.23 eV all of them do, a spread of 0.46 eV. The first polarisation lies at 27° from b and the last at 14° from b, 21° apart. In between, the strongest absorption falls back to 1.5 per μm, at 2.10 eV.", "Up to 9 eV, the mean ε₂, smoothed by 0.1 eV, has peaks of 4.4 at 2.4 eV, 3.9 at 3.3 eV, 4.7 at 5.2 eV and 5.1 at 6.7 eV.", "Light of 589 nm lies above the direct gap, so the index there is the real part of a complex one, which we haven't tested and which can change fast with the wavelength. The mean index doesn't rise from 656 nm to 486, where it is 2.63 and 2.16, so it has no Abbe number.", "Sunlight (AM1.5G) offers 21.3 mA/cm² above the band gap of 1.74 eV, of which a film 500 nm thick on a mirror, with no reflection at its front, absorbs 18.1. With only the radiative loss of a perfect absorber with that gap, a film's efficiency would be 23.9%. That is as uncertain as the absorption near the edge.", "The shift exceeds the gap that it corrects, so the strength of the absorption near the edge is uncertain. Where that absorption is strong, the index is uncertain too, even at long wavelengths. In a magnet one shift for all transitions is crude, and those within an ion's own shell, which colour many such crystals, are missing. Local fields would lower the index and the absorption most for light polarised perpendicular to its layers. In our tests on four layered semiconductors, that index less the one within the layers was 0.2 to 0.6 too high, so a large birefringence may be half the real one, and a small one many times too small or of the wrong sign. If p, d or f levels of Os form a band edge, spin–orbit coupling mixes them, which can brighten a weak or forbidden transition, though not one that parity forbids, and can shrink the spread between polarisations.", "The remaining notes are on the crystal's structure and ground state.", "By the formula's charges, its Os has four 5d electrons, and in an octahedron spin–orbit coupling usually leaves such an ion with no moment (J = 0). So the real crystal may well have no moments on Os, and no order of them. In our tests K₂OsBr₆ and Ba₂YIrO₆ kept their moments even with the coupling, though both are really non-magnetic (Warzanowski et al., doi:10.1103/PhysRevB.108.125120, 2023; and Hammerath et al., arXiv:1707.06027, 2017)."]}, "run_times": {"this_property": ["HSE06 single point with band energies (16 atoms, 18 k-points, bands at 8 k-points, spin-polarised): 32 s on 16 vCPUs (Intel Xeon).", "r²SCAN+rVV10 single point with independent-particle optics (16 atoms, 96 k-points, 170 bands, k·p interpolation between the k-points, spin-polarised): 88 s on 16 vCPUs (Intel Xeon).", "r²SCAN+rVV10 single point with independent-particle optics (16 atoms, 96 k-points, 1 k-point for the optics, 36 empty bands, spin-polarised): 63 s on 16 vCPUs (Intel Xeon).", "Together these used 49 vCPU-minutes."]}}